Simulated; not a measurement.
{"material": "amorphous SiO₂/largely crystalline HfO₂ with an oxide layer of 50% Pb and 50% Sr", "family": "dipole layers between amorphous silica and largely crystalline hafnia", "design": {"dopant": "Sr", "codopant": "Pb", "share": 50}, "added_cations_1e14_per_cm2": {"Pb": 3.63, "Sr": 3.63}, "method": "Learned potentials made this structure. NEP89 quenched the two films, and PET-MAD relaxed them, and then, with every mass set to 25 u, melted the middle of the stack at 5000 K, held it at 3200 K for 4.5 ps, cooled it to 1400 K in 9 ps and then to 100 K, and relaxed it. r²SCAN at 500 eV (PAW, Γ point, dipole correction) then relaxed it for up to 12 steps, towards 0.12 eV/Å. Atoms tagged 0 stayed where the potentials put them, and those tagged 2 moved as one body. The undoped stacks' and crystalline oxides' values were calculated beforehand in the DFT code, with the same PAW files. A threshold shift is the vacuum step of a blank, which is the same stack with a layer of HfO₂, less this stack's.", "check_against_measurements": "This method missed its check: for six elements, differences between mean shifts were 0.32 V off, where 0.25 was allowed and predicting no change gives 0.44. That supports a large change's direction, and not its size. The other quantities are unchecked. No measured shift was compared for Pb. Measured with Sr alone, in other stacks: the most negative of five caps of unknown dose (Kirsch et al., Applied Physics Letters, 2008), whose shifts were 0.25 to 0.6 V in size (Sivasubramani et al., VLSI Symposium 2007).", "limits": "There is no silicon channel, gate metal or fixed charge, and the layer was put at the interface by hand. The potentials have no explicit long-range electrostatics. PET-MAD's energies favour large dipoles more than r²SCAN's do, so it probably exaggerates differences between layers. The slab's free faces can set its gap. The melt's height is fixed by an assumed volume for each oxide, which the added thickness mostly repeats.", "note": "This is one small glass. Its step scatters from glass to glass by 0.6 to 1.2 V, depending on the layer, so only the mean of many is a prediction. A state's shares are as the DFT code divides it among the atoms, and another division would give other shares.", "zero_of_the_shifts": "The blank only adds HfO₂ to HfO₂, which should shift nothing, yet its vacuum step lies 0.26 ± 0.05 V from that of the stack with no layer, for an unknown cause. So the zero of these shifts is unsure by about that much, and those from the blank were mostly more negative than the measured ones.", "threshold_shift_of_all_cells_V": {"mean": -1.064, "standard_error": 0.081, "cells": 126, "mean_from_the_stack_with_no_layer": -0.791}, "r2SCAN": {"vacuum_step_hafnia_less_silica_eV": -0.7, "slab_gap_eV": 4.32, "highest_filled_state_shares": {"O": 0.82, "Si": 0.02, "Hf": 0.03, "Sr": 0.0, "Pb": 0.13}, "lowest_empty_state_shares": {"O": 0.48, "Si": 0.04, "Hf": 0.07, "Sr": 0.02, "Pb": 0.39}, "threshold_shift_V": -1.161, "largest_force_left_eV_per_angstrom": 0.087, "dopants": {"Pb": {"effective_coordination_number": 3.23, "oxygen_bond_angstrom": 2.314, "share_of_its_oxygens_on_Si": 0.62, "share_of_its_oxygens_on_Hf": 0.38}, "Sr": {"effective_coordination_number": 5.02, "oxygen_bond_angstrom": 2.535, "share_of_its_oxygens_on_Si": 0.56, "share_of_its_oxygens_on_Hf": 0.56}}, "Si_O_Si_bridges": 42, "oxygens_on_one_Si": 12, "O_O_bonds": 0}, "structure_from_the_learned_potentials": {"cell_angstrom": [10.5, 10.5, 29.0], "elements": "O O O O Si O Si O O O O O Si O O Si Si Si O Si Si O O O Si O Si O O Si O O O Si O O O O O Si Si O O Si O O O O O Si Si O O O O O O Si Si O Si O O O Si Si O O Si O O Si O Hf Hf O O O O O O O O O O O O Hf O O Hf Hf O O O Hf Hf O O Hf O Hf Hf O Hf Hf Hf Hf O O Hf O Hf O O O O O O O O O O Hf O O O O Hf Hf Hf Hf O O O O Hf O Hf O O Hf O O Sr Pb Pb O Pb O Sr O O O O O O Sr Pb Sr", "tags": "0100111100100001010001101111000100100000111011001000101111110001101011012121122222111221122212221112111211211122221211112111212221121222222121111111111111111111", "positions_angstrom": [[7.958, 3.794, 7.417], [6.153, 8.499, 9.801], [5.118, 6.359, 5.117], [9.864, 5.05, 5.866], [2.918, 9.66, 9.319], [0.711, 2.737, 9.518], [4.089, 2.538, 14.114], [6.227, 10.301, 11.716], [9.252, 0.925, 7.568], [0.346, 1.408, 5.435], [5.281, 1.416, 13.919], [6.62, 9.999, 7.431], [1.799, 3.466, 8.379], [5.679, 4.941, 7.206], [5.818, 0.955, 5.258], [0.527, 7.909, 11.818], [1.825, 1.175, 6.113], [6.103, 8.727, 11.408], [1.164, 7.209, 6.324], [4.845, 2.131, 5.808], [5.746, 4.946, 5.573], [6.507, 3.726, 9.469], [4.446, 3.494, 15.414], [1.703, 10.051, 6.118], [0.887, 1.26, 10.21], [7.259, 2.354, 11.701], [8.346, 6.685, 11.721], [8.507, 6.692, 10.092], [5.318, 7.782, 7.446], [0.31, 5.913, 6.898], [3.46, 8.271, 5.772], [3.801, 3.338, 12.744], [8.858, 8.914, 8.597], [5.643, 9.071, 8.38], [3.059, 8.582, 10.481], [2.117, 8.838, 8.197], [7.311, 4.863, 5.108], [4.976, 3.59, 5.056], [1.847, 2.175, 7.401], [2.095, 8.552, 6.598], [9.532, 7.55, 9.177], [0.521, 9.404, 12.413], [7.79, 0.623, 9.784], [9.296, 1.217, 5.939], [6.974, 10.135, 15.087], [2.996, 3.824, 9.368], [4.357, 10.012, 8.698], [9.771, 6.56, 7.923], [9.807, 6.997, 12.41], [6.4, 3.652, 7.89], [5.002, 7.804, 5.846], [8.697, 2.614, 5.362], [0.307, 7.827, 10.186], [8.28, 0.032, 5.389], [10.328, 0.165, 9.719], [8.749, 0.22, 12.215], [3.764, 5.916, 11.157], [8.976, 0.017, 8.863], [7.478, 0.808, 11.405], [1.979, 7.332, 12.354], [6.719, 10.214, 5.793], [3.318, 1.574, 5.535], [5.481, 2.404, 7.318], [0.588, 1.445, 11.81], [10.264, 0.338, 12.761], [8.514, 4.124, 5.92], [2.311, 0.549, 9.884], [6.064, 8.851, 5.169], [5.442, 0.206, 15.042], [7.381, 7.953, 12.056], [1.253, 4.799, 7.63], [3.424, 7.422, 11.524], [6.244, 2.429, 22.12], [8.688, 9.499, 19.726], [7.708, 2.426, 23.512], [10.378, 0.537, 14.318], [10.123, 4.179, 20.265], [0.99, 5.929, 22.123], [0.991, 9.434, 22.12], [0.993, 2.432, 22.13], [8.966, 9.442, 21.922], [3.755, 7.683, 23.879], [7.437, 2.064, 17.79], [5.04, 0.898, 16.462], [10.122, 2.361, 18.24], [6.561, 4.174, 23.942], [3.718, 9.443, 21.923], [0.997, 0.606, 18.723], [2.349, 4.252, 20.05], [3.753, 4.181, 23.889], [5.131, 7.677, 22.413], [7.713, 5.926, 23.511], [4.821, 6.065, 18.178], [1.316, 7.682, 23.932], [8.969, 2.43, 21.93], [5.125, 0.679, 22.412], [6.034, 0.726, 18.39], [4.768, 9.41, 18.258], [7.548, 7.508, 19.681], [10.375, 0.682, 22.414], [4.924, 0.728, 20.206], [6.058, 7.805, 18.347], [3.602, 9.547, 19.866], [6.566, 7.677, 23.938], [3.724, 5.791, 19.821], [3.103, 2.258, 16.672], [7.713, 9.431, 23.509], [3.526, 2.524, 19.906], [2.039, 2.431, 18.509], [2.098, 6.233, 18.554], [2.463, 5.929, 23.509], [6.24, 9.428, 22.123], [2.462, 2.43, 23.517], [9.0, 4.181, 23.886], [10.044, 5.864, 18.188], [1.309, 0.679, 23.941], [1.91, 0.577, 16.909], [4.811, 8.056, 12.151], [1.906, 9.058, 18.989], [7.705, 4.313, 19.333], [9.0, 0.678, 23.887], [1.979, 4.112, 16.736], [4.868, 4.177, 20.32], [8.842, 5.887, 19.819], [6.558, 0.679, 23.938], [10.086, 7.722, 20.187], [3.751, 0.682, 23.885], [1.312, 4.183, 23.944], [10.378, 7.682, 22.41], [8.632, 2.48, 19.579], [0.648, 7.709, 18.164], [10.377, 4.179, 22.418], [7.573, 0.754, 19.961], [8.968, 5.932, 21.926], [9.005, 7.683, 23.879], [3.72, 5.927, 21.926], [2.462, 9.434, 23.507], [3.718, 2.434, 21.931], [5.125, 4.176, 22.417], [6.75, 7.03, 16.713], [6.242, 5.925, 22.127], [0.954, 4.227, 18.57], [4.616, 7.688, 20.264], [2.425, 0.72, 20.162], [6.205, 4.198, 17.316], [2.166, 4.304, 11.446], [8.556, 3.708, 10.419], [7.289, 9.578, 18.128], [2.94, 6.083, 16.254], [7.743, 5.262, 12.081], [8.885, 0.561, 16.266], [10.088, 0.585, 20.269], [4.51, 9.388, 14.787], [4.586, 2.483, 18.204], [2.811, 1.71, 14.693], [1.285, 7.748, 16.316], [9.996, 9.576, 18.1], [5.571, 4.275, 11.539], [6.368, 7.926, 14.729], [2.042, 9.778, 14.93]]}, "structure_after_r2SCAN": {"cell_angstrom": [10.5, 10.5, 29.0], "elements": "O O O O Si O Si O O O O O Si O O Si Si Si O Si Si O O O Si O Si O O Si O O O Si O O O O O Si Si O O Si O O O O O Si Si O O O O O O Si Si O Si O O O Si Si O O Si O O Si O Hf Hf O O O O O O O O O O O O Hf O O Hf Hf O O O Hf Hf O O Hf O Hf Hf O Hf Hf Hf Hf O O Hf O Hf O O O O O O O O O O Hf O O O O Hf Hf Hf Hf O O O O Hf O Hf O O Hf O O Sr Pb Pb O Pb O Sr O O O O O O Sr Pb Sr", "tags": "0100111100100001010001101111000100100000111011001000101111110001101011012121122222111221122212221112111211211122221211112111212221121222222121111111111111111111", "positions_angstrom": [[7.958, 3.794, 7.417], [6.111, 8.501, 9.821], [5.118, 6.359, 5.117], [9.864, 5.05, 5.866], [2.902, 9.704, 9.312], [0.688, 2.76, 9.495], [3.617, 3.261, 14.294], [6.179, 10.289, 11.743], [9.252, 0.925, 7.568], [0.346, 1.408, 5.435], [4.939, 2.287, 14.083], [6.62, 9.999, 7.431], [1.799, 3.466, 8.379], [5.679, 4.941, 7.206], [5.818, 0.955, 5.258], [0.453, 7.93, 11.844], [1.825, 1.175, 6.113], [6.044, 8.707, 11.436], [1.164, 7.209, 6.324], [4.845, 2.131, 5.808], [5.746, 4.946, 5.573], [6.473, 3.719, 9.471], [3.847, 4.245, 15.594], [1.703, 10.051, 6.118], [0.87, 1.293, 10.201], [7.176, 2.313, 11.699], [8.267, 6.661, 11.716], [8.469, 6.695, 10.088], [5.318, 7.782, 7.446], [0.31, 5.913, 6.898], [3.46, 8.271, 5.772], [3.386, 3.977, 12.872], [8.858, 8.914, 8.597], [5.643, 9.071, 8.38], [3.006, 8.711, 10.544], [2.117, 8.838, 8.197], [7.311, 4.863, 5.108], [4.976, 3.59, 5.056], [1.847, 2.175, 7.401], [2.095, 8.552, 6.598], [9.508, 7.543, 9.184], [0.446, 9.413, 12.466], [7.745, 0.599, 9.757], [9.296, 1.217, 5.939], [6.736, 11.153, 15.303], [2.989, 3.824, 9.375], [4.357, 10.012, 8.698], [9.771, 6.56, 7.923], [9.732, 6.989, 12.403], [6.4, 3.652, 7.89], [5.002, 7.804, 5.846], [8.697, 2.614, 5.362], [0.266, 7.846, 10.204], [8.28, 0.032, 5.389], [10.314, 0.188, 9.716], [8.71, 0.19, 12.156], [3.725, 6.038, 10.995], [8.966, 0.017, 8.864], [7.429, 0.78, 11.374], [1.915, 7.326, 12.322], [6.719, 10.214, 5.793], [3.318, 1.574, 5.535], [5.481, 2.404, 7.318], [0.566, 1.449, 11.799], [10.205, 0.369, 12.746], [8.514, 4.124, 5.92], [2.297, 0.61, 9.83], [6.064, 8.851, 5.169], [5.163, 1.044, 15.169], [7.3, 7.912, 12.078], [1.253, 4.799, 7.63], [3.373, 7.493, 11.517], [5.622, 3.142, 22.274], [8.085, 10.192, 19.864], [7.086, 3.14, 23.667], [10.222, 0.707, 14.284], [9.532, 4.882, 20.417], [0.368, 6.642, 22.277], [0.369, 10.147, 22.274], [0.371, 3.145, 22.284], [8.344, 10.155, 22.076], [3.133, 8.396, 24.033], [6.881, 2.784, 17.954], [4.551, 1.584, 16.574], [9.542, 3.098, 18.372], [5.939, 4.888, 24.096], [3.096, 10.156, 22.077], [0.416, 1.298, 18.919], [1.762, 4.953, 20.205], [3.131, 4.894, 24.044], [4.509, 8.39, 22.567], [7.091, 6.639, 23.666], [4.223, 6.749, 18.316], [0.694, 8.395, 24.086], [8.347, 3.143, 22.084], [4.503, 1.392, 22.566], [5.489, 1.424, 18.512], [4.131, 10.114, 18.358], [6.941, 8.164, 19.755], [9.753, 1.395, 22.569], [4.34, 1.433, 20.331], [5.427, 8.518, 18.444], [3.028, 10.26, 20.015], [5.944, 8.39, 24.092], [3.133, 6.494, 19.979], [2.475, 3.018, 16.82], [7.091, 10.144, 23.663], [2.949, 3.223, 20.053], [1.449, 3.124, 18.684], [1.509, 6.94, 18.73], [1.841, 6.642, 23.663], [5.618, 10.142, 22.277], [1.84, 3.144, 23.671], [8.379, 4.894, 24.04], [9.458, 6.573, 18.34], [0.687, 1.392, 24.095], [1.17, 1.373, 16.993], [4.739, 8.097, 12.212], [1.322, 9.789, 19.125], [7.116, 5.021, 19.493], [8.378, 1.392, 24.041], [1.374, 4.806, 16.887], [4.269, 4.878, 20.466], [8.244, 6.596, 19.973], [5.936, 1.392, 24.092], [9.477, 8.442, 20.337], [3.129, 1.395, 24.04], [0.69, 4.896, 24.098], [9.756, 8.395, 22.564], [8.046, 3.182, 19.721], [0.069, 8.411, 18.32], [9.755, 4.892, 22.572], [6.983, 1.457, 20.106], [8.346, 6.645, 22.08], [8.383, 8.396, 24.033], [3.098, 6.64, 22.08], [1.84, 10.147, 23.661], [3.096, 3.147, 22.085], [4.503, 4.889, 22.571], [6.022, 7.84, 16.728], [5.62, 6.638, 22.281], [0.354, 4.927, 18.753], [4.022, 8.4, 20.399], [1.844, 1.42, 20.333], [5.624, 4.882, 17.477], [1.958, 4.653, 11.29], [8.492, 3.7, 10.463], [6.664, 10.247, 18.317], [2.395, 6.767, 16.414], [7.641, 5.23, 12.033], [8.783, 1.408, 16.292], [9.485, 1.318, 20.406], [4.394, 10.161, 14.761], [3.974, 3.182, 18.312], [2.38, 2.357, 14.835], [0.766, 8.459, 16.501], [9.402, 10.28, 18.248], [5.383, 4.106, 11.547], [6.32, 8.88, 14.825], [1.862, 10.39, 15.256]]}, "run_times": ["melt and quench of 2 cells with the learned potential PET-MAD, 64 runs (160 atoms): 3,573 to 6,079 s each on 4 vCPUs (AMD EPYC, Intel Xeon).", "r²SCAN relaxation, 128 runs (160 atoms): 104 to 586 s each on 16 vCPUs (AMD EPYC, Intel Xeon).", "HSE06 single point, 4 runs (160 atoms): 405 to 635 s each on 16 vCPUs (AMD EPYC)."]}